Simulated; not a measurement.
{"formula": "Cs3Y2NpS6", "space_group": "C2/m", "property": "relaxed structure and formation energy", "method": {"name": "r²SCAN+rVV10", "program": "dft", "known_error": "On compounds of Pa to Cm in our tests, with or without rVV10, it missed over 50 measured formation enthalpies by 0.07 to 0.08 eV per atom and 147 volumes by 2.2% on average."}, "notes": ["A learned potential took the relaxation's first steps, and DFT finished it. No distortion of lower symmetry was looked for, except any that an order of spins or orbitals brings, so the crystal may be unstable against one.", "The values with spin–orbit coupling rest on a further run, with no atom moved and the spins started along c. All the others leave it out. With Pa to Cm we haven't tested the coupling's effect on the formation energy against measurement, and it can differ much between functionals and between programs.", "The hull is built from a list of measured and predicted phases of these elements, in the same method. Most of those were relaxed by a learned potential and then loosely by DFT, which in a few left the potential's cell as it was.", "In our tests the cohesive energies of 22 transition metals missed by 0.4 eV per atom on average, and a compound carries its elements' errors in proportion.", "In our tests the cohesive energies of Th to Cm missed by up to 1 eV per atom.", "A label such as Cs1 counts that element's sites, in the structure's order.", "The formation energy is relative to bcc Cs, hcp Y (ferromagnetic in r²SCAN+rVV10, unlike the real metal; the moments lower that metal by about 40 meV per Y atom), α-Np and orthorhombic S₈.", "Our list of phases has no other structure of this formula, so none was compared.", "A partly filled 5f shell has several states in r²SCAN, and a calculation can end in one that is up to 0.1 eV per atom above the lowest, with another gap and another ranking of the magnetic orders.", "The moments on neptunium are the spins alone, without the orbital moment, which opposes the spin and is usually as large or larger. The real moments on neptunium, and their order, may be quite different, or they may vanish.", "Neptunium has no stable isotope, so this crystal is radioactive.", "With spin–orbit coupling a gap in r²SCAN+rVV10 is usually too narrow, so it needn't be nearer the real one than the gap without.", "r²SCAN+rVV10 can choose the wrong magnetic order, or give one to a crystal that really has none."], "structure": {"cell": {"a": 7.111, "b": 12.317, "c": 8.359, "beta": 106.47}, "sites": [["Cs", "2a", 0, 0, 0], ["Cs", "4g", 0, 0.3338, 0], ["Y", "4h", 0, 0.1667, 0.5], ["Np", "2d", 0, 0.5, 0.5], ["S", "4i", 0.2214, 0, 0.6835], ["S", "8j", 0.2312, 0.3301, 0.6838]], "relaxed_in": "r²SCAN+rVV10", "before_relaxation": {"source": "a calculated one from the Alexandria database", "space_group": "C2/m", "cell": {"a": 7.164, "b": 12.408, "c": 8.408, "beta": 106.5}, "sites": [["Cs", "2a", 0, 0, 0], ["Cs", "4g", 0, 0.3324, 0], ["Y", "4h", 0, 0.1665, 0.5], ["Np", "2d", 0, 0.5, 0.5], ["S", "4i", 0.2253, 0, 0.6821], ["S", "8j", 0.2284, 0.3323, 0.6818]]}}, "values": {"formation_energy_eV_per_atom": -2.092, "energy_above_hull_meV_per_atom": 4, "cohesive_energy_eV_per_atom": 4.96, "band_gap_eV": 0.97, "gap_is_direct": true, "least_direct_gap_eV": 0.97, "density_g_per_cm3": 4.76, "volume_Å3_per_atom": 29.25, "magnetic_order": "antiferromagnetic", "kind_of_order_is_decided_in_this_method": true, "net_moment_μB_per_formula_unit": 0.0, "formation_energy_with_spin_orbit_eV_per_atom": -2.076, "band_gap_with_spin_orbit_eV": 0.74, "dimensions_of_bonding": 3, "is_polar": false, "nearest_neighbours_Å": {"Y–S": 2.77, "Np–S": 2.83, "Cs–S": 3.44}, "neighbours": {"Cs1": "6 S (2 at 3.44 and 4 at 3.49 Å)", "Cs2": "6 S (2 at 3.44, 2 at 3.48 and 2 at 3.49 Å)", "Y": "6 S at 2.77 Å [YS₆ octahedron, angles 84 to 94°]", "Np": "6 S at 2.83 Å [NpS₆ octahedron, angles 85 to 95°]", "S1": "2 Y at 2.77 Å, 1 Np at 2.83 Å and 3 Cs (1 at 3.44 and 2 at 3.48 Å)", "S2": "2 Y at 2.77 Å, 1 Np at 2.83 Å and 3 Cs (1 at 3.44 and 2 at 3.49 Å)"}, "lowest_mixture_of_other_formulas": [{"formula": "CsYS2", "space_group": "P6_3/mmc", "share_of_atoms": 0.667, "formation_energy_eV_per_atom": -2.181, "structure_is_by_analogy": true}, {"formula": "CsNpS2", "space_group": "P6_3/mmc", "share_of_atoms": 0.333, "formation_energy_eV_per_atom": -1.926, "structure_is_from": "Alexandria"}], "energy_above_that_mixture_meV_per_atom": 4}, "notes_on_the_results": {"notes": ["Through its 6 S, Y shares edges with 3 Y and 3 Np. Through its 6 S, Np shares edges with 6 Y. That count leaves out Cs.", "Its gap is called direct or indirect in the zone of the magnetic cell, which is twice as large as the crystal's primitive cell and folds its bands. r²SCAN puts the filled 5f levels of neptunium too high and the empty ones too low, so the real gap may be much wider than r²SCAN's."]}, "run_times": {"relaxation_and_ground_state": ["The learned potential PET-OMat, first guess at the structure, which DFT may not use (12 atoms): 10 s on 4 vCPUs (Intel Xeon).", "r²SCAN+rVV10 single point (12 atoms, 30 k-points, spin-polarised): 3.1 min on 4 vCPUs (Intel Xeon).", "r²SCAN+rVV10 single point, 12 runs (spin-polarised): from 25 s (12 atoms, 4×4×4 k-mesh, light settings) to 48 min (24 atoms, 72 k-points) on 16 vCPUs, summing to 59 min.", "r²SCAN+rVV10 relaxation, 2 runs (spin-polarised): 74 s (24 atoms, 32 k-points, 2 steps) and 2.0 min (12 atoms, 4×4×4 k-mesh, 5 steps) on 16 vCPUs.", "r²SCAN+rVV10 relaxation (24 atoms, 72 k-points, spin-polarised, 5 steps): 26 min on 32 vCPUs (Intel Xeon).", "r²SCAN+rVV10 relaxation, with its SCF unconverged (24 atoms, 72 k-points, spin-polarised): 5.4 min on 16 vCPUs (Intel Xeon).", "r²SCAN+rVV10 single point with band energies, 4 runs (24 atoms, spin-polarised): from 17 min (18 k-points, bands at 12 k-points) to 45 min (72 k-points, bands at 73 k-points) on 16 vCPUs (Intel Xeon), summing to 1.9 h.", "r²SCAN+rVV10+SOC single point with band energies, 2 runs (24 atoms, 18 k-points): 35 min (bands at 12 k-points) and 2.3 h (with a search for the band edges over many further k-points) on 16 vCPUs (Intel Xeon).", "Together these used 109 vCPU-hours."]}}